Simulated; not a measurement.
{"material": "amorphous Lu₀.₈Si₀.₂O₀.₉₇N₀.₄₂ on GaN", "family": "amorphous insulators on GaN and silicon carbide", "design": {"channel": "GaN", "host": "Lu", "guest": "Si", "share": 0.2, "nitrogen": 0.3}, "what": "one periodic stack of amorphous Lu₀.₈Si₀.₂O₀.₉₇N₀.₄₂ and GaN(0001), with two interfaces", "formula": "Ga120Lu38H18N142O51Si9", "method": "Quenched from the melt with the learned potential PET-MAD, and partly relaxed in r²SCAN with the channel's inner planes held. The barriers use this stack's line-up, HSE06 edges for the channel, and dielectric-dependent PBE0 edges for the vibrating glass. The channel is two mirrored halves, whose backs are capped with hydrogen and face each other across a gap.", "check_against_measurements": {"summary": "Barriers for holes were compared with 18 photoemission values from three groups, mostly of simple oxides on GaN. A change of insulator within one group's values was 0.63 eV off, against 1.03 eV for predicting no change, but among the metal oxides alone it was hardly better than predicting no change. Barriers for electrons failed the same check (1.6 eV off, no better than no change), and oxynitrides, the interface's own dipole and the other properties are unchecked.", "properties": {"barrier for holes": {"bar": "missed, with an error in a change of 0.63 eV, where 0.5 was allowed and predicting no change gives 1.03", "least_change_taken_as_resolved": "0.65 eV"}}, "failed": {"barrier for electrons": "an error in a change of 1.63 eV, against a bar of 0.50 and 1.60 for predicting no change"}}, "known_limit": "Against 12 measured cases on GaN and SiC, ten of this method's conduction edges were within about 0.8 eV, as often high as low. MgO's was about 3 eV too low, and that of an oxide of Al and Ti 1.5 eV too high. So a change in the barrier for electrons between insulators was no better than predicting none.", "caveats": ["By our own rule, a cell is partly crystallised if its cations' strongest Bragg peak is over half a perfect crystal's. Glassy ones have 0.15 to 0.4 of it, and some lie between.", "The hybrid's gaps of these glasses can miss those of real films by about 2 eV either way. Silica's is 9.9 eV against a measured 8.9 (Afanas'ev and Stesmans, 2000), and MgO's barriers on GaN are 2.3 eV for holes and 0.1 for electrons, against a measured 1.2 and 2.8 (Supardan and colleagues, 2019)."], "quench_ps": 13.8, "partly_crystallised": false, "strongest_bragg_peak_of_the_cations": 0.258, "barriers_ev": {"electrons": 1.028, "holes": 0.01}, "r2scan_gap_at_one_k_point_ev": 1.372, "largest_force_left_ev_angstrom": 0.103, "structure_from_learned_potential": {"lattice_angstrom": [[9.567, 5.524, 0.0], [-9.567, 5.524, 0.0], [0.0, 0.0, 45.905]], "sites_fractional": [["Ga", 0.9962, 0.4985, 0.6025], ["Ga", 0.1695, 0.8357, 0.6106], ["Ga", 0.9991, 0.9963, 0.6076], ["Ga", 0.1699, 0.3489, 0.6154], ["Ga", 0.3353, 0.6703, 0.6129], ["Ga", 0.3375, 0.1665, 0.6164], ["Ga", 0.5055, 0.4986, 0.6129], ["Ga", 0.6604, 0.8272, 0.6098], ["Ga", 0.5088, 0.0044, 0.6106], ["Ga", 0.6653, 0.3311, 0.6136], ["Ga", 0.843, 0.6734, 0.6056], ["Ga", 0.8355, 0.1629, 0.6108], ["N", 0.1668, 0.6658, 0.5974], ["N", 0.3382, 0.0041, 0.5982], ["N", 0.1695, 0.1735, 0.6007], ["N", 0.3399, 0.505, 0.5989], ["N", 0.4973, 0.8329, 0.5967], ["N", 0.4984, 0.3303, 0.5986], ["N", 0.6685, 0.6644, 0.5967], ["N", 0.8301, 0.9948, 0.5964], ["N", 0.6737, 0.1715, 0.5968], ["N", 0.8291, 0.4963, 0.5954], ["N", 0.01, 0.8391, 0.5938], ["N", 0.0007, 0.3326, 0.5969], ["Ga", 0.1691, 0.6687, 0.5539], ["Ga", 0.3346, 0.0022, 0.5554], ["Ga", 0.1693, 0.1692, 0.5562], ["Ga", 0.3344, 0.5005, 0.5558], ["Ga", 0.4993, 0.8334, 0.5545], ["Ga", 0.4993, 0.3324, 0.5558], ["Ga", 0.6652, 0.6657, 0.5542], ["Ga", 0.8323, 0.9991, 0.554], ["Ga", 0.6676, 0.1678, 0.5547], ["Ga", 0.8304, 0.498, 0.553], ["Ga", 0.0021, 0.8347, 0.5526], ["Ga", 0.0005, 0.3308, 0.5538], ["N", 0.0, 0.5, 0.5407], ["N", 0.1667, 0.8333, 0.5407], ["N", 0.0, 0.0, 0.5407], ["N", 0.1667, 0.3333, 0.5407], ["N", 0.3333, 0.6667, 0.5407], ["N", 0.3333, 0.1667, 0.5407], ["N", 0.5, 0.5, 0.5407], ["N", 0.6667, 0.8333, 0.5407], ["N", 0.5, 0.0, 0.5407], ["N", 0.6667, 0.3333, 0.5407], ["N", 0.8333, 0.6667, 0.5407], ["N", 0.8333, 0.1667, 0.5407], ["Ga", 0.0, 0.5, 0.4981], ["Ga", 0.1667, 0.8333, 0.4981], ["Ga", 0.0, 0.0, 0.4981], ["Ga", 0.1667, 0.3333, 0.4981], ["Ga", 0.3333, 0.6667, 0.4981], ["Ga", 0.3333, 0.1667, 0.4981], ["Ga", 0.5, 0.5, 0.4981], ["Ga", 0.6667, 0.8333, 0.4981], ["Ga", 0.5, 0.0, 0.4981], ["Ga", 0.6667, 0.3333, 0.4981], ["Ga", 0.8333, 0.6667, 0.4981], ["Ga", 0.8333, 0.1667, 0.4981], ["N", 0.1667, 0.6667, 0.4841], ["N", 0.3333, 1.0, 0.4841], ["N", 0.1667, 0.1667, 0.4841], ["N", 0.3333, 0.5, 0.4841], ["N", 0.5, 0.8333, 0.4841], ["N", 0.5, 0.3333, 0.4841], ["N", 0.6667, 0.6667, 0.4841], ["N", 0.8333, 1.0, 0.4841], ["N", 0.6667, 0.1667, 0.4841], ["N", 0.8333, 0.5, 0.4841], ["N", 0.0, 0.8333, 0.4841], ["N", 1.0, 0.3333, 0.4841], ["Ga", 0.1667, 0.6667, 0.4415], ["Ga", 0.3333, 1.0, 0.4415], ["Ga", 0.1667, 0.1667, 0.4415], ["Ga", 0.3333, 0.5, 0.4415], ["Ga", 0.5, 0.8333, 0.4415], ["Ga", 0.5, 0.3333, 0.4415], ["Ga", 0.6667, 0.6667, 0.4415], ["Ga", 0.8333, 1.0, 0.4415], ["Ga", 0.6667, 0.1667, 0.4415], ["Ga", 0.8333, 0.5, 0.4415], ["Ga", 0.0, 0.8333, 0.4415], ["Ga", 1.0, 0.3333, 0.4415], ["N", 0.0, 0.5, 0.4275], ["N", 0.1667, 0.8333, 0.4275], ["N", 0.0, 0.0, 0.4275], ["N", 0.1667, 0.3333, 0.4275], ["N", 0.3333, 0.6667, 0.4275], ["N", 0.3333, 0.1667, 0.4275], ["N", 0.5, 0.5, 0.4275], ["N", 0.6667, 0.8333, 0.4275], ["N", 0.5, 0.0, 0.4275], ["N", 0.6667, 0.3333, 0.4275], ["N", 0.8333, 0.6667, 0.4275], ["N", 0.8333, 0.1667, 0.4275], ["Ga", 0.0, 0.5, 0.3849], ["Ga", 0.1667, 0.8333, 0.3849], ["Ga", 0.0, 0.0, 0.3849], ["Ga", 0.1667, 0.3333, 0.3849], ["Ga", 0.3333, 0.6667, 0.3849], ["Ga", 0.3333, 0.1667, 0.3849], ["Ga", 0.5, 0.5, 0.3849], ["Ga", 0.6667, 0.8333, 0.3849], ["Ga", 0.5, 0.0, 0.3849], ["Ga", 0.6667, 0.3333, 0.3849], ["Ga", 0.8333, 0.6667, 0.3849], ["Ga", 0.8333, 0.1667, 0.3849], ["N", 0.1667, 0.6667, 0.371], ["N", 0.3333, 1.0, 0.371], ["N", 0.1667, 0.1667, 0.371], ["N", 0.3333, 0.5, 0.371], ["N", 0.5, 0.8333, 0.371], ["N", 0.5, 0.3333, 0.371], ["N", 0.6667, 0.6667, 0.371], ["N", 0.8333, 1.0, 0.371], ["N", 0.6667, 0.1667, 0.371], ["N", 0.8333, 0.5, 0.371], ["N", 0.0, 0.8333, 0.371], ["N", 1.0, 0.3333, 0.371], ["H", 0.3333, 1.0, 0.3487], ["H", 0.1667, 0.1667, 0.3487], ["H", 0.3333, 0.5, 0.3487], ["H", 0.5, 0.8333, 0.3487], ["H", 0.6667, 0.6667, 0.3487], ["H", 0.6667, 0.1667, 0.3487], ["H", 0.8333, 0.5, 0.3487], ["H", 0.0, 0.8333, 0.3487], ["H", 1.0, 0.3333, 0.3487], ["Ga", 0.0014, 0.501, 0.0049], ["Ga", 0.1643, 0.8338, 0.0009], ["Ga", 0.9964, 0.0015, 0.999], ["Ga", 0.1752, 0.3379, 0.9998], ["Ga", 0.3304, 0.6645, 0.0011], ["Ga", 0.3373, 0.1666, 0.0024], ["Ga", 0.505, 0.5002, 0.0026], ["Ga", 0.6616, 0.8308, 0.9966], ["Ga", 0.4982, 0.9994, 0.9976], ["Ga", 0.6665, 0.3347, 0.9971], ["Ga", 0.8357, 0.6674, 0.9973], ["Ga", 0.8332, 0.165, 0.0071], ["N", 0.1667, 0.6686, 0.0154], ["N", 0.3357, 0.9998, 0.0151], ["N", 0.1676, 0.168, 0.0127], ["N", 0.3339, 0.4987, 0.0157], ["N", 0.4997, 0.8347, 0.013], ["N", 0.504, 0.331, 0.0147], ["N", 0.6725, 0.6726, 0.0133], ["N", 0.8279, 0.9956, 0.0139], ["N", 0.6662, 0.1674, 0.0124], ["N", 0.8308, 0.4989, 0.0144], ["N", 0.9964, 0.8358, 0.0134], ["N", 0.0049, 0.3308, 0.0138], ["Ga", 0.168, 0.6683, 0.0575], ["Ga", 0.3339, 0.9994, 0.0569], ["Ga", 0.1667, 0.1666, 0.0564], ["Ga", 0.3335, 0.5, 0.0574], ["Ga", 0.5008, 0.8341, 0.0558], ["Ga", 0.501, 0.3331, 0.057], ["Ga", 0.6687, 0.6687, 0.0559], ["Ga", 0.8322, 0.9967, 0.057], ["Ga", 0.664, 0.1668, 0.0566], ["Ga", 0.8312, 0.5002, 0.0566], ["Ga", 0.9989, 0.8329, 0.0561], ["Ga", 0.0023, 0.3339, 0.0578], ["N", 0.0, 0.5, 0.0705], ["N", 0.1667, 0.8333, 0.0705], ["N", 0.0, 0.0, 0.0705], ["N", 0.1667, 0.3333, 0.0705], ["N", 0.3333, 0.6667, 0.0705], ["N", 0.3333, 0.1667, 0.0705], ["N", 0.5, 0.5, 0.0705], ["N", 0.6667, 0.8333, 0.0705], ["N", 0.5, 0.0, 0.0705], ["N", 0.6667, 0.3333, 0.0705], ["N", 0.8333, 0.6667, 0.0705], ["N", 0.8333, 0.1667, 0.0705], ["Ga", 0.0, 0.5, 0.1132], ["Ga", 0.1667, 0.8333, 0.1132], ["Ga", 0.0, 0.0, 0.1132], ["Ga", 0.1667, 0.3333, 0.1132], ["Ga", 0.3333, 0.6667, 0.1132], ["Ga", 0.3333, 0.1667, 0.1132], ["Ga", 0.5, 0.5, 0.1132], ["Ga", 0.6667, 0.8333, 0.1132], ["Ga", 0.5, 0.0, 0.1132], ["Ga", 0.6667, 0.3333, 0.1132], ["Ga", 0.8333, 0.6667, 0.1132], ["Ga", 0.8333, 0.1667, 0.1132], ["N", 0.1667, 0.6667, 0.1271], ["N", 0.3333, 1.0, 0.1271], ["N", 0.1667, 0.1667, 0.1271], ["N", 0.3333, 0.5, 0.1271], ["N", 0.5, 0.8333, 0.1271], ["N", 0.5, 0.3333, 0.1271], ["N", 0.6667, 0.6667, 0.1271], ["N", 0.8333, 1.0, 0.1271], ["N", 0.6667, 0.1667, 0.1271], ["N", 0.8333, 0.5, 0.1271], ["N", 0.0, 0.8333, 0.1271], ["N", 1.0, 0.3333, 0.1271], ["Ga", 0.1667, 0.6667, 0.1697], ["Ga", 0.3333, 1.0, 0.1697], ["Ga", 0.1667, 0.1667, 0.1697], ["Ga", 0.3333, 0.5, 0.1697], ["Ga", 0.5, 0.8333, 0.1697], ["Ga", 0.5, 0.3333, 0.1697], ["Ga", 0.6667, 0.6667, 0.1697], ["Ga", 0.8333, 1.0, 0.1697], ["Ga", 0.6667, 0.1667, 0.1697], ["Ga", 0.8333, 0.5, 0.1697], ["Ga", 0.0, 0.8333, 0.1697], ["Ga", 1.0, 0.3333, 0.1697], ["N", 0.0, 0.5, 0.1837], ["N", 0.1667, 0.8333, 0.1837], ["N", 0.0, 0.0, 0.1837], ["N", 0.1667, 0.3333, 0.1837], ["N", 0.3333, 0.6667, 0.1837], ["N", 0.3333, 0.1667, 0.1837], ["N", 0.5, 0.5, 0.1837], ["N", 0.6667, 0.8333, 0.1837], ["N", 0.5, 0.0, 0.1837], ["N", 0.6667, 0.3333, 0.1837], ["N", 0.8333, 0.6667, 0.1837], ["N", 0.8333, 0.1667, 0.1837], ["Ga", 0.0, 0.5, 0.2263], ["Ga", 0.1667, 0.8333, 0.2263], ["Ga", 0.0, 0.0, 0.2263], ["Ga", 0.1667, 0.3333, 0.2263], ["Ga", 0.3333, 0.6667, 0.2263], ["Ga", 0.3333, 0.1667, 0.2263], ["Ga", 0.5, 0.5, 0.2263], ["Ga", 0.6667, 0.8333, 0.2263], ["Ga", 0.5, 0.0, 0.2263], ["Ga", 0.6667, 0.3333, 0.2263], ["Ga", 0.8333, 0.6667, 0.2263], ["Ga", 0.8333, 0.1667, 0.2263], ["N", 0.1667, 0.6667, 0.2403], ["N", 0.3333, 1.0, 0.2403], ["N", 0.1667, 0.1667, 0.2403], ["N", 0.3333, 0.5, 0.2403], ["N", 0.5, 0.8333, 0.2403], ["N", 0.5, 0.3333, 0.2403], ["N", 0.6667, 0.6667, 0.2403], ["N", 0.8333, 1.0, 0.2403], ["N", 0.6667, 0.1667, 0.2403], ["N", 0.8333, 0.5, 0.2403], ["N", 0.0, 0.8333, 0.2403], ["N", 1.0, 0.3333, 0.2403], ["H", 0.3333, 1.0, 0.2625], ["H", 0.1667, 0.1667, 0.2625], ["H", 0.3333, 0.5, 0.2625], ["H", 0.5, 0.8333, 0.2625], ["H", 0.6667, 0.6667, 0.2625], ["H", 0.6667, 0.1667, 0.2625], ["H", 0.8333, 0.5, 0.2625], ["H", 0.0, 0.8333, 0.2625], ["H", 1.0, 0.3333, 0.2625], ["O", 0.0633, 0.5842, 0.8255], ["Lu", 0.1376, 0.171, 0.6651], ["Lu", 0.3926, 0.4137, 0.7552], ["Lu", 0.9542, 0.4153, 0.7955], ["Lu", 0.1377, 0.5351, 0.677], ["O", 0.7475, 0.0181, 0.7125], ["O", 0.2359, 0.7536, 0.7679], ["N", 0.7548, 0.4849, 0.8638], ["Si", 0.0112, 0.9356, 0.8062], ["O", 0.5176, 0.1155, 0.8137], ["O", 0.4818, 0.8129, 0.7078], ["Lu", 0.715, 0.1981, 0.6749], ["O", 0.9067, 0.9764, 0.7899], ["O", 0.4944, 0.3479, 0.9054], ["Lu", 0.1462, 0.7756, 0.8062], ["Lu", 0.6403, 0.5402, 0.9289], ["Lu", 0.6366, 0.7732, 0.7983], ["O", 0.9857, 0.9713, 0.6481], ["O", 0.5593, 0.949, 0.7562], ["Lu", 0.0869, 0.2046, 0.793], ["O", 0.3263, 0.3122, 0.8038], ["N", 0.3236, 0.633, 0.9612], ["O", 0.32, 0.0286, 0.9138], ["N", 0.5742, 0.8994, 0.8896], ["N", 0.7034, 0.4224, 0.7155], ["Lu", 0.682, 0.1147, 0.7878], ["N", 0.1568, 0.3683, 0.6563], ["O", 0.2122, 0.3641, 0.9534], ["N", 0.1797, 0.2476, 0.7528], ["O", 0.1526, 0.9824, 0.785], ["N", 0.8714, 0.1044, 0.8943], ["Lu", 0.0545, 0.3001, 0.7269], ["N", 0.0363, 0.0822, 0.7059], ["Lu", 0.2089, 0.0839, 0.7345], ["N", 0.272, 0.9084, 0.84], ["N", 0.4291, 0.2437, 0.7345], ["O", 0.9017, 0.6869, 0.643], ["O", 0.4244, 0.6047, 0.7837], ["Si", 0.3166, 0.9908, 0.9492], ["Si", 0.8757, 0.4639, 0.7178], ["Lu", 0.1686, 0.1517, 0.9356], ["O", 0.0448, 0.7618, 0.8769], ["Lu", 0.3635, 0.9796, 0.6748], ["Lu", 0.1837, 0.9926, 0.8752], ["Lu", 0.7554, 0.5552, 0.6701], ["N", 0.6711, 0.3447, 0.6546], ["Si", 0.8529, 0.4875, 0.9499], ["N", 0.2188, 0.5281, 0.7199], ["O", 0.4144, 0.4573, 0.8617], ["Lu", 0.3268, 0.4946, 0.8235], ["N", 0.8489, 0.6404, 0.9558], ["O", 0.6355, 0.8028, 0.6497], ["Si", 0.3788, 0.3157, 0.8794], ["Lu", 0.8334, 0.925, 0.9247], ["O", 0.6758, 0.2706, 0.7646], ["O", 0.9494, 0.8072, 0.7446], ["O", 0.8416, 0.1392, 0.6507], ["Lu", 0.3723, 0.7003, 0.7476], ["O", 0.9487, 0.7766, 0.8153], ["O", 0.9212, 0.5113, 0.9168], ["O", 0.0857, 0.0517, 0.8329], ["O", 0.9844, 0.4784, 0.9649], ["Lu", 0.4774, 0.6486, 0.678], ["Lu", 0.1826, 0.6679, 0.8667], ["Lu", 0.7244, 0.6362, 0.7342], ["Lu", 0.3301, 0.1198, 0.8136], ["O", 0.1053, 0.3563, 0.8222], ["N", 0.2121, 0.2174, 0.8901], ["O", 0.5061, 0.5273, 0.7138], ["O", 0.9379, 0.5084, 0.7518], ["O", 0.3238, 0.6707, 0.6534], ["N", 0.6905, 0.3505, 0.9546], ["Si", 0.7086, 0.0636, 0.8881], ["Lu", 0.8088, 0.9513, 0.6724], ["O", 0.4007, 0.2092, 0.8568], ["O", 0.6835, 0.7814, 0.7537], ["O", 0.3337, 0.146, 0.961], ["N", 0.9682, 0.6108, 0.6966], ["O", 0.1853, 0.8381, 0.6505], ["Si", 0.5847, 0.9683, 0.7215], ["Lu", 0.4874, 0.3315, 0.686], ["O", 0.6574, 0.8483, 0.9558], ["O", 0.9013, 0.3415, 0.7037], ["N", 0.1718, 0.8557, 0.9609], ["N", 0.0929, 0.4474, 0.8831], ["Lu", 0.8772, 0.9551, 0.7411], ["N", 0.4989, 0.496, 0.9629], ["Lu", 0.8349, 0.6925, 0.8587], ["O", 0.7322, 0.7229, 0.8996], ["Lu", 0.024, 0.8306, 0.6772], ["O", 0.6604, 0.6988, 0.838], ["O", 0.3793, 0.6979, 0.847], ["O", 0.6093, 0.468, 0.7662], ["Lu", 0.4576, 0.8149, 0.9338], ["O", 0.5393, 0.0243, 0.6499], ["Lu", 0.0598, 0.2498, 0.8683], ["Lu", 0.8754, 0.395, 0.876], ["Si", 0.6, 0.3358, 0.7462], ["O", 0.9265, 0.2326, 0.7702], ["O", 0.8038, 0.29, 0.8257], ["Lu", 0.0835, 0.7268, 0.7361], ["O", 0.5482, 0.0793, 0.7066], ["N", 0.4767, 0.0059, 0.9555], ["O", 0.627, 0.9388, 0.8159], ["O", 0.2032, 0.9086, 0.7097], ["Lu", 0.6241, 0.2956, 0.8431], ["Lu", 0.4788, 0.9326, 0.8449], ["Lu", 0.0377, 0.7576, 0.9246], ["O", 0.9803, 0.0444, 0.9605], ["Lu", 0.5388, 0.6846, 0.8753], ["O", 0.2312, 0.7203, 0.9124], ["Lu", 0.1328, 0.5135, 0.9289], ["Lu", 0.55, 0.1981, 0.9224], ["N", 0.6629, 0.1862, 0.8825], ["Si", 0.3742, 0.5191, 0.9497], ["O", 0.4259, 0.5809, 0.916], ["O", 0.7946, 0.7608, 0.6937], ["O", 0.5336, 0.5076, 0.6543], ["O", 0.0341, 0.9456, 0.9124], ["N", 0.3282, 0.1568, 0.6602]]}, "structure_after_r2scan": {"lattice_angstrom": [[9.567, 5.524, 0.0], [-9.567, 5.524, 0.0], [0.0, 0.0, 45.905]], "sites_fractional": [["Ga", 0.9956, 0.4974, 0.6032], ["Ga", 0.1678, 0.8343, 0.6117], ["Ga", 0.9993, 0.9968, 0.6077], ["Ga", 0.1681, 0.3456, 0.6161], ["Ga", 0.3358, 0.6685, 0.6134], ["Ga", 0.3343, 0.1656, 0.6161], ["Ga", 0.504, 0.4983, 0.6125], ["Ga", 0.6621, 0.8286, 0.61], ["Ga", 0.5051, 0.0019, 0.6105], ["Ga", 0.6626, 0.3296, 0.6134], ["Ga", 0.8424, 0.6741, 0.606], ["Ga", 0.8342, 0.1605, 0.611], ["N", 0.1669, 0.6652, 0.5979], ["N", 0.3355, 0.0022, 0.5981], ["N", 0.1688, 0.173, 0.5998], ["N", 0.3379, 0.5033, 0.5989], ["N", 0.4971, 0.8316, 0.5968], ["N", 0.4968, 0.3298, 0.5982], ["N", 0.6679, 0.6644, 0.5965], ["N", 0.8303, 0.9945, 0.5959], ["N", 0.6719, 0.1693, 0.597], ["N", 0.8289, 0.4969, 0.5957], ["N", 0.0099, 0.8386, 0.594], ["N", 0.9991, 0.331, 0.5971], ["Ga", 0.1692, 0.6689, 0.5544], ["Ga", 0.3339, 0.0018, 0.5556], ["Ga", 0.1692, 0.1693, 0.5564], ["Ga", 0.3339, 0.5002, 0.556], ["Ga", 0.4992, 0.8332, 0.5547], ["Ga", 0.4988, 0.3322, 0.5558], ["Ga", 0.6653, 0.6659, 0.5544], ["Ga", 0.8324, 0.9991, 0.5541], ["Ga", 0.6674, 0.1675, 0.555], ["Ga", 0.8304, 0.4982, 0.5534], ["Ga", 0.0023, 0.8348, 0.5529], ["Ga", 0.0003, 0.3306, 0.5543], ["N", 0.0, 0.5, 0.5407], ["N", 0.1667, 0.8333, 0.5407], ["N", 0.0, 0.0, 0.5407], ["N", 0.1667, 0.3333, 0.5407], ["N", 0.3333, 0.6667, 0.5407], ["N", 0.3333, 0.1667, 0.5407], ["N", 0.5, 0.5, 0.5407], ["N", 0.6667, 0.8333, 0.5407], ["N", 0.5, 0.0, 0.5407], ["N", 0.6667, 0.3333, 0.5407], ["N", 0.8333, 0.6667, 0.5407], ["N", 0.8333, 0.1667, 0.5407], ["Ga", 0.0, 0.5, 0.4981], ["Ga", 0.1667, 0.8333, 0.4981], ["Ga", 0.0, 0.0, 0.4981], ["Ga", 0.1667, 0.3333, 0.4981], ["Ga", 0.3333, 0.6667, 0.4981], ["Ga", 0.3333, 0.1667, 0.4981], ["Ga", 0.5, 0.5, 0.4981], ["Ga", 0.6667, 0.8333, 0.4981], ["Ga", 0.5, 0.0, 0.4981], ["Ga", 0.6667, 0.3333, 0.4981], ["Ga", 0.8333, 0.6667, 0.4981], ["Ga", 0.8333, 0.1667, 0.4981], ["N", 0.1667, 0.6667, 0.4841], ["N", 0.3333, 1.0, 0.4841], ["N", 0.1667, 0.1667, 0.4841], ["N", 0.3333, 0.5, 0.4841], ["N", 0.5, 0.8333, 0.4841], ["N", 0.5, 0.3333, 0.4841], ["N", 0.6667, 0.6667, 0.4841], ["N", 0.8333, 1.0, 0.4841], ["N", 0.6667, 0.1667, 0.4841], ["N", 0.8333, 0.5, 0.4841], ["N", 0.0, 0.8333, 0.4841], ["N", 1.0, 0.3333, 0.4841], ["Ga", 0.1667, 0.6667, 0.4415], ["Ga", 0.3333, 1.0, 0.4415], ["Ga", 0.1667, 0.1667, 0.4415], ["Ga", 0.3333, 0.5, 0.4415], ["Ga", 0.5, 0.8333, 0.4415], ["Ga", 0.5, 0.3333, 0.4415], ["Ga", 0.6667, 0.6667, 0.4415], ["Ga", 0.8333, 1.0, 0.4415], ["Ga", 0.6667, 0.1667, 0.4415], ["Ga", 0.8333, 0.5, 0.4415], ["Ga", 0.0, 0.8333, 0.4415], ["Ga", 1.0, 0.3333, 0.4415], ["N", 0.0, 0.5, 0.4275], ["N", 0.1667, 0.8333, 0.4275], ["N", 0.0, 0.0, 0.4275], ["N", 0.1667, 0.3333, 0.4275], ["N", 0.3333, 0.6667, 0.4275], ["N", 0.3333, 0.1667, 0.4275], ["N", 0.5, 0.5, 0.4275], ["N", 0.6667, 0.8333, 0.4275], ["N", 0.5, 0.0, 0.4275], ["N", 0.6667, 0.3333, 0.4275], ["N", 0.8333, 0.6667, 0.4275], ["N", 0.8333, 0.1667, 0.4275], ["Ga", 0.0, 0.5, 0.3849], ["Ga", 0.1667, 0.8333, 0.3849], ["Ga", 0.0, 0.0, 0.3849], ["Ga", 0.1667, 0.3333, 0.3849], ["Ga", 0.3333, 0.6667, 0.3849], ["Ga", 0.3333, 0.1667, 0.3849], ["Ga", 0.5, 0.5, 0.3849], ["Ga", 0.6667, 0.8333, 0.3849], ["Ga", 0.5, 0.0, 0.3849], ["Ga", 0.6667, 0.3333, 0.3849], ["Ga", 0.8333, 0.6667, 0.3849], ["Ga", 0.8333, 0.1667, 0.3849], ["N", 0.1667, 0.6667, 0.371], ["N", 0.3333, 1.0, 0.371], ["N", 0.1667, 0.1667, 0.371], ["N", 0.3333, 0.5, 0.371], ["N", 0.5, 0.8333, 0.371], ["N", 0.5, 0.3333, 0.371], ["N", 0.6667, 0.6667, 0.371], ["N", 0.8333, 1.0, 0.371], ["N", 0.6667, 0.1667, 0.371], ["N", 0.8333, 0.5, 0.371], ["N", 0.0, 0.8333, 0.371], ["N", 1.0, 0.3333, 0.371], ["H", 0.3333, 1.0, 0.3487], ["H", 0.1667, 0.1667, 0.3487], ["H", 0.3333, 0.5, 0.3487], ["H", 0.5, 0.8333, 0.3487], ["H", 0.6667, 0.6667, 0.3487], ["H", 0.6667, 0.1667, 0.3487], ["H", 0.8333, 0.5, 0.3487], ["H", 0.0, 0.8333, 0.3487], ["H", 1.0, 0.3333, 0.3487], ["Ga", 0.0011, 0.5003, 0.0051], ["Ga", 0.1618, 0.8347, 0.0014], ["Ga", 0.9938, 0.0019, 0.9989], ["Ga", 0.1747, 0.3381, 0.9991], ["Ga", 0.3288, 0.6636, 0.0012], ["Ga", 0.3357, 0.1675, 0.0026], ["Ga", 0.5051, 0.5021, 0.0011], ["Ga", 0.6597, 0.8321, 0.9967], ["Ga", 0.4956, 0.9992, 0.9974], ["Ga", 0.666, 0.334, 0.9967], ["Ga", 0.8341, 0.6668, 0.9972], ["Ga", 0.8336, 0.1651, 0.0062], ["N", 0.1652, 0.6691, 0.0156], ["N", 0.3344, 0.0007, 0.0153], ["N", 0.1659, 0.1677, 0.013], ["N", 0.3343, 0.4982, 0.0156], ["N", 0.4977, 0.8352, 0.0132], ["N", 0.504, 0.333, 0.0142], ["N", 0.6715, 0.6731, 0.0131], ["N", 0.8263, 0.9958, 0.0144], ["N", 0.6656, 0.1669, 0.0122], ["N", 0.83, 0.4983, 0.0144], ["N", 0.9937, 0.8357, 0.0138], ["N", 0.0046, 0.3305, 0.0143], ["Ga", 0.1679, 0.6684, 0.0574], ["Ga", 0.3338, 0.9996, 0.0569], ["Ga", 0.1663, 0.1668, 0.0562], ["Ga", 0.3337, 0.4997, 0.0571], ["Ga", 0.5005, 0.8342, 0.0557], ["Ga", 0.5013, 0.3338, 0.0565], ["Ga", 0.6684, 0.6687, 0.0556], ["Ga", 0.8318, 0.9969, 0.0569], ["Ga", 0.664, 0.1668, 0.0562], ["Ga", 0.8311, 0.5002, 0.0565], ["Ga", 0.9981, 0.8329, 0.056], ["Ga", 0.0023, 0.3335, 0.0576], ["N", 0.0, 0.5, 0.0705], ["N", 0.1667, 0.8333, 0.0705], ["N", 0.0, 0.0, 0.0705], ["N", 0.1667, 0.3333, 0.0705], ["N", 0.3333, 0.6667, 0.0705], ["N", 0.3333, 0.1667, 0.0705], ["N", 0.5, 0.5, 0.0705], ["N", 0.6667, 0.8333, 0.0705], ["N", 0.5, 0.0, 0.0705], ["N", 0.6667, 0.3333, 0.0705], ["N", 0.8333, 0.6667, 0.0705], ["N", 0.8333, 0.1667, 0.0705], ["Ga", 0.0, 0.5, 0.1132], ["Ga", 0.1667, 0.8333, 0.1132], ["Ga", 0.0, 0.0, 0.1132], ["Ga", 0.1667, 0.3333, 0.1132], ["Ga", 0.3333, 0.6667, 0.1132], ["Ga", 0.3333, 0.1667, 0.1132], ["Ga", 0.5, 0.5, 0.1132], ["Ga", 0.6667, 0.8333, 0.1132], ["Ga", 0.5, 0.0, 0.1132], ["Ga", 0.6667, 0.3333, 0.1132], ["Ga", 0.8333, 0.6667, 0.1132], ["Ga", 0.8333, 0.1667, 0.1132], ["N", 0.1667, 0.6667, 0.1271], ["N", 0.3333, 1.0, 0.1271], ["N", 0.1667, 0.1667, 0.1271], ["N", 0.3333, 0.5, 0.1271], ["N", 0.5, 0.8333, 0.1271], ["N", 0.5, 0.3333, 0.1271], ["N", 0.6667, 0.6667, 0.1271], ["N", 0.8333, 1.0, 0.1271], ["N", 0.6667, 0.1667, 0.1271], ["N", 0.8333, 0.5, 0.1271], ["N", 0.0, 0.8333, 0.1271], ["N", 1.0, 0.3333, 0.1271], ["Ga", 0.1667, 0.6667, 0.1697], ["Ga", 0.3333, 1.0, 0.1697], ["Ga", 0.1667, 0.1667, 0.1697], ["Ga", 0.3333, 0.5, 0.1697], ["Ga", 0.5, 0.8333, 0.1697], ["Ga", 0.5, 0.3333, 0.1697], ["Ga", 0.6667, 0.6667, 0.1697], ["Ga", 0.8333, 1.0, 0.1697], ["Ga", 0.6667, 0.1667, 0.1697], ["Ga", 0.8333, 0.5, 0.1697], ["Ga", 0.0, 0.8333, 0.1697], ["Ga", 1.0, 0.3333, 0.1697], ["N", 0.0, 0.5, 0.1837], ["N", 0.1667, 0.8333, 0.1837], ["N", 0.0, 0.0, 0.1837], ["N", 0.1667, 0.3333, 0.1837], ["N", 0.3333, 0.6667, 0.1837], ["N", 0.3333, 0.1667, 0.1837], ["N", 0.5, 0.5, 0.1837], ["N", 0.6667, 0.8333, 0.1837], ["N", 0.5, 0.0, 0.1837], ["N", 0.6667, 0.3333, 0.1837], ["N", 0.8333, 0.6667, 0.1837], ["N", 0.8333, 0.1667, 0.1837], ["Ga", 0.0, 0.5, 0.2263], ["Ga", 0.1667, 0.8333, 0.2263], ["Ga", 0.0, 0.0, 0.2263], ["Ga", 0.1667, 0.3333, 0.2263], ["Ga", 0.3333, 0.6667, 0.2263], ["Ga", 0.3333, 0.1667, 0.2263], ["Ga", 0.5, 0.5, 0.2263], ["Ga", 0.6667, 0.8333, 0.2263], ["Ga", 0.5, 0.0, 0.2263], ["Ga", 0.6667, 0.3333, 0.2263], ["Ga", 0.8333, 0.6667, 0.2263], ["Ga", 0.8333, 0.1667, 0.2263], ["N", 0.1667, 0.6667, 0.2403], ["N", 0.3333, 1.0, 0.2403], ["N", 0.1667, 0.1667, 0.2403], ["N", 0.3333, 0.5, 0.2403], ["N", 0.5, 0.8333, 0.2403], ["N", 0.5, 0.3333, 0.2403], ["N", 0.6667, 0.6667, 0.2403], ["N", 0.8333, 1.0, 0.2403], ["N", 0.6667, 0.1667, 0.2403], ["N", 0.8333, 0.5, 0.2403], ["N", 0.0, 0.8333, 0.2403], ["N", 1.0, 0.3333, 0.2403], ["H", 0.3333, 1.0, 0.2625], ["H", 0.1667, 0.1667, 0.2625], ["H", 0.3333, 0.5, 0.2625], ["H", 0.5, 0.8333, 0.2625], ["H", 0.6667, 0.6667, 0.2625], ["H", 0.6667, 0.1667, 0.2625], ["H", 0.8333, 0.5, 0.2625], ["H", 0.0, 0.8333, 0.2625], ["H", 1.0, 0.3333, 0.2625], ["O", 0.0534, 0.599, 0.8253], ["Lu", 0.1351, 0.1658, 0.6683], ["Lu", 0.3733, 0.3982, 0.753], ["Lu", 0.952, 0.4191, 0.8003], ["Lu", 0.1381, 0.5356, 0.6767], ["O", 0.7576, 0.0153, 0.7156], ["O", 0.2356, 0.7599, 0.7697], ["N", 0.7359, 0.48, 0.8724], ["Si", 0.9892, 0.9384, 0.8099], ["O", 0.5149, 0.1242, 0.8156], ["O", 0.4946, 0.8076, 0.7101], ["Lu", 0.7039, 0.1869, 0.6737], ["O", 0.8853, 0.9738, 0.7917], ["O", 0.4725, 0.3411, 0.9069], ["Lu", 0.1303, 0.7865, 0.8046], ["Lu", 0.6442, 0.537, 0.9267], ["Lu", 0.6324, 0.7815, 0.7992], ["O", 0.9879, 0.9752, 0.6476], ["O", 0.5653, 0.9431, 0.7586], ["Lu", 0.079, 0.201, 0.7922], ["O", 0.3108, 0.3087, 0.8017], ["N", 0.3188, 0.6318, 0.9617], ["O", 0.3034, 0.0282, 0.9147], ["N", 0.566, 0.8943, 0.8912], ["N", 0.6902, 0.4104, 0.7151], ["Lu", 0.6803, 0.1176, 0.79], ["N", 0.1475, 0.3614, 0.6566], ["O", 0.2115, 0.3608, 0.9553], ["N", 0.1486, 0.2342, 0.7488], ["O", 0.1305, 0.9938, 0.7876], ["N", 0.8584, 0.1183, 0.8949], ["Lu", 0.0318, 0.3328, 0.7343], ["N", 0.0275, 0.021, 0.7042], ["Lu", 0.1961, 0.0608, 0.7357], ["N", 0.259, 0.9155, 0.8391], ["N", 0.4101, 0.2303, 0.7315], ["O", 0.899, 0.6919, 0.6434], ["O", 0.4207, 0.6035, 0.7835], ["Si", 0.3088, 0.9924, 0.95], ["Si", 0.86, 0.4487, 0.7161], ["Lu", 0.161, 0.1464, 0.9359], ["O", 0.0325, 0.763, 0.8773], ["Lu", 0.3587, 0.9805, 0.6759], ["Lu", 0.1666, 0.9931, 0.8747], ["Lu", 0.754, 0.5522, 0.6696], ["N", 0.6646, 0.339, 0.6541], ["Si", 0.854, 0.4856, 0.9507], ["N", 0.2017, 0.5463, 0.7224], ["O", 0.4006, 0.4543, 0.862], ["Lu", 0.3226, 0.4951, 0.8226], ["N", 0.8469, 0.6366, 0.9561], ["O", 0.6432, 0.8067, 0.6496], ["Si", 0.3613, 0.314, 0.8804], ["Lu", 0.8214, 0.9301, 0.9244], ["O", 0.6467, 0.2393, 0.7615], ["O", 0.9457, 0.7786, 0.7471], ["O", 0.8318, 0.1285, 0.6506], ["Lu", 0.3728, 0.705, 0.7493], ["O", 0.9305, 0.7797, 0.8182], ["O", 0.9262, 0.5145, 0.9182], ["O", 0.0591, 0.053, 0.8366], ["O", 0.9836, 0.4725, 0.9655], ["Lu", 0.4906, 0.6548, 0.6784], ["Lu", 0.1684, 0.6675, 0.8659], ["Lu", 0.7136, 0.6212, 0.7356], ["Lu", 0.3262, 0.1229, 0.8138], ["O", 0.1012, 0.363, 0.821], ["N", 0.1949, 0.2172, 0.891], ["O", 0.4906, 0.5173, 0.7137], ["O", 0.9302, 0.4769, 0.7502], ["O", 0.329, 0.6664, 0.6539], ["N", 0.6907, 0.347, 0.9541], ["Si", 0.6909, 0.0605, 0.8889], ["Lu", 0.8145, 0.9488, 0.6742], ["O", 0.383, 0.2099, 0.857], ["O", 0.6846, 0.7709, 0.7557], ["O", 0.3322, 0.15, 0.9616], ["N", 0.9573, 0.5952, 0.6954], ["O", 0.1829, 0.835, 0.6515], ["Si", 0.5936, 0.9644, 0.7236], ["Lu", 0.4812, 0.3317, 0.6843], ["O", 0.6522, 0.856, 0.9566], ["O", 0.8868, 0.3261, 0.7022], ["N", 0.1621, 0.8616, 0.9618], ["N", 0.0813, 0.4474, 0.8815], ["Lu", 0.8794, 0.9409, 0.7421], ["N", 0.5044, 0.5071, 0.9612], ["Lu", 0.8187, 0.6865, 0.8609], ["O", 0.7197, 0.7249, 0.9003], ["Lu", 0.0201, 0.8286, 0.6797], ["O", 0.6431, 0.6895, 0.8384], ["O", 0.3679, 0.6994, 0.8473], ["O", 0.5868, 0.4425, 0.7653], ["Lu", 0.4468, 0.8139, 0.934], ["O", 0.5273, 0.0167, 0.6497], ["Lu", 0.0473, 0.2479, 0.8672], ["Lu", 0.8579, 0.38, 0.8801], ["Si", 0.5794, 0.3151, 0.7442], ["O", 0.9123, 0.2349, 0.7756], ["O", 0.7963, 0.3031, 0.8296], ["Lu", 0.0846, 0.7005, 0.7353], ["O", 0.5496, 0.0666, 0.7072], ["N", 0.4676, 0.0049, 0.9556], ["O", 0.6204, 0.944, 0.8192], ["O", 0.2033, 0.8911, 0.7113], ["Lu", 0.6108, 0.3015, 0.8462], ["Lu", 0.4671, 0.9381, 0.8463], ["Lu", 0.0333, 0.7592, 0.9249], ["O", 0.9714, 0.0484, 0.961], ["Lu", 0.5219, 0.6812, 0.8756], ["O", 0.2243, 0.7223, 0.9123], ["Lu", 0.1325, 0.5139, 0.9274], ["Lu", 0.5364, 0.1973, 0.923], ["N", 0.6315, 0.1709, 0.882], ["Si", 0.3698, 0.5187, 0.9495], ["O", 0.3966, 0.5716, 0.9151], ["O", 0.7745, 0.7423, 0.6948], ["O", 0.5306, 0.5066, 0.6534], ["O", 0.0179, 0.9443, 0.9127], ["N", 0.3255, 0.156, 0.659]]}, "definitions": "The barrier for holes is the channel's valence edge less the insulator's, and that for electrons is the insulator's conduction edge less the channel's. By our own rule, the glass's valence edge passes over one filled level for every 20 anions, which in oxides usually puts it 0.2 to 0.7 eV under the highest, and with nitrogen can put it further. Its conduction edge passes over up to as many empty levels that are spread over fewer than ten atoms.", "run_times": ["r²SCAN and HSE06 on the channel's crystal (4 atoms): 11 s on 16 vCPUs (Intel Xeon).", "melt, quench and vibrations of the glass with PET-MAD, 6 runs (105 atoms): 986 to 1,504 s each on 4 vCPUs (Intel Xeon).", "r²SCAN relaxation of the glass in the DFT code, 6 runs (105 atoms): 162 to 919 s each on 16 vCPUs (AMD EPYC, Intel Xeon).", "levels of the glass in the DFT code, once with HSE06 and twice with dielectric-dependent PBE0, 6 runs (105 atoms): 546 to 1,003 s each on 16 vCPUs (AMD EPYC, Intel Xeon).", "melt and quench of the insulator on the channel with PET-MAD, 10 runs (288 atoms): 744 to 1,482 s each on 16 vCPUs (AMD EPYC, Intel Xeon).", "r²SCAN relaxation of the stack in the DFT code, 10 runs (378 atoms): 532 to 1,334 s each on 16 vCPUs (AMD EPYC, Intel Xeon)."]}